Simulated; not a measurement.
{"formula": "V5CrAl2", "space_group": "I4/mmm", "property": "magnetic ground state among collinear orders", "method": {"name": "r²SCAN", "program": "our DFT code", "known_error": "On metals of V to Ni other than oxides and halides in our tests, it told rightly whether a magnet has a net moment or is an antiferromagnet in 82 of 96, made strong magnets' net moments 14% too large on average, and gave moments to 13 of 22 that have no magnetic order. Its competing phases and elements may have used any of our builds. Put on one zero, their energies agreed within 0.13 meV per atom in nine of ten, but about one magnetic run in fifty ended in another state."}, "notes": ["The moments are spins alone, and a site's is that within a sphere whose radius is about 0.4 of its atom's shortest bond.", "A label such as V2 counts that element's sites, in the structure's order.", "r²SCAN puts the magnetic metals Cr, Fe and Co too low in energy beside many of their compounds, so one that has been made can seem unstable, most of all where that element is among its competing phases.", "Plain r²SCAN's moments in the antiferromagnetic metals that we tested were about right where the measured ones are large, but 1 to 2 μB too high where those are about 2 μB or less. Plain r²SCAN also gives moments, small or large, to many metals that have no magnetic order."], "caution": "Some of these results are doubtful; see the notes after them.", "structure": {"cell": {"a": 4.302, "c": 11.774}, "sites": [["V", "2a", 0, 0, 0], ["V", "8g", 0, 0.5, 0.1133], ["Cr", "2b", 0, 0, 0.5], ["Al", "4e", 0, 0, 0.2501]], "relaxed_in": "r²SCAN", "starting_structure": "a calculated one from the Alexandria database"}, "values": {"magnetic_order": "antiferromagnetic", "kind_of_order_is_decided_in_this_method": true, "net_moment_μB_per_formula_unit": 0.0, "site_moments_μB": {"V2": [0.94, -0.94]}, "list_of_orders": [{"order": "the ground state's order (spins opposed in all of the V2–V2 pairs at 2.62 Å and all at 3.19 Å)", "energy_meV_per_magnetic_atom": -18.7}, {"order": "spins opposed in all of the V1–V2 pairs at 2.52 Å, none of the V2–V2 pairs at 2.62 Å and all at 3.19 Å (0.5 μB on V and 0.6 μB on Cr)", "energy_meV_per_magnetic_atom": -3.4}, {"order": "spins opposed in all of the V1–V2 pairs at 2.52 Å, none of the V2–V2 pairs at 2.62 Å and none at 3.19 Å (0.3 μB on V and 0.4 μB on Cr)", "energy_meV_per_magnetic_atom": 0}]}, "ground_state": {"method": "r²SCAN", "program": "our DFT code", "energy_above_hull_meV_per_atom": 99}, "repeats": [{"of": "relaxation and ground state", "report": ["VASP relaxed V₅CrAl₂ again in r²SCAN, from our DFT code's structure but with its own starting spins, with VASP's own PAW files and energies of the elements. Our DFT code's values are in brackets.", "It has space group I4/mmm, with a = 4.303 Å (4.302 Å), c = 11.778 Å (11.774 Å), and no atom shifted by more than 0.001 Å within the cell.", "Formation energy: −0.156 eV per atom (−0.155).", "Volume: 13.63 Å³ per atom (13.62).", "Gap: 0.00 eV (0.00).", "Net moment: 0.00 μB per formula unit (0.00).", "Largest site moment: 0.94 μB (0.94).", "Magnetism: antiferromagnetic, with no net moment. Spins are opposed in all of the V2–V2 pairs at 2.67 Å and in none at 3.04 Å. The spins form alternating (001) layers, 2.7 to 3.2 Å apart. The moments within atomic spheres, whose radii are about 0.4 of each atom's shortest bond and so grow with it, are V2 ±0.94 μB.", "This is the lowest state found from 33 collinear starts. On the structure relaxed from parallel spins, rougher runs with fewer k-points give the states these energies in meV per magnetic atom, by the share of pairs that are opposed: this order (all of V2–V2 at 2.62 Å and all at 3.21 Å), −20; all of V1–V2 at 2.52 Å, none of V2–V2 at 2.62 Å and all at 3.21 Å (0.4 μB on V and 0.6 μB on Cr), −4.1; all of V1–V2 at 2.52 Å, none of V2–V2 at 2.62 Å and all at 3.21 Å (0.4 μB on V and 0.5 μB on Cr), −4.1; no moments, 0. With each relaxed and with the full k-points, this state lies 25 meV per magnetic atom below the state without moments. The list leaves out further states, from −1.4 up. The atoms that count as magnetic here are 4/5 of the V."], "run_times": {"this_calculation": ["VASP, r²SCAN single point, 29 runs: from 1.9 min (8 atoms, 288 k-points, light settings) to 1.9 h (16 atoms, 144 k-points, spin-polarised, light settings) on 4 vCPUs, summing to 12 h.", "VASP, r²SCAN single point, 9 runs (spin-polarised): from 8.2 min (8 atoms, 512 k-points) to 78 min (16 atoms, 144 k-points, light settings) on 16 vCPUs (AMD EPYC), summing to 4.3 h.", "The learned potential PET-OMat, finite-difference Hessian to precondition DFT's relaxation, 7 runs (8 atoms): 8 to 28 s each on 4 vCPUs, summing to 86 s.", "VASP, r²SCAN relaxation, 7 runs (8 atoms): from 3.6 min (200 k-points, 3 steps) to 80 min (200 k-points, spin-polarised, 6 steps) on 16 vCPUs (AMD EPYC), summing to 3.3 h.", "VASP, r²SCAN single point with band energies (8 atoms, 400 k-points, bands at 111 k-points, spin-polarised): 10 min on 16 vCPUs (AMD EPYC).", "Together these used 173 vCPU-hours."]}}], "notes_on_the_results": {"notes": ["By their coarse meshes of k-points, the list's energies can be several meV off.", "Spins are opposed in all of the V2–V2 pairs at 2.67 Å and in none at 3.04 Å. The spins form alternating (001) layers, 2.7 to 3.2 Å apart.", "This is the lowest state found from 32 collinear starts. The list's distances and energies, per magnetic atom, are from rougher runs with fewer k-points, on the structure relaxed from parallel spins. With the two compared states relaxed and with the full k-points, this state lies 23 meV per magnetic atom below the state that parallel spins led to. Some spins of a parallel start turned over by themselves, so there is no relaxed parallel state to compare with. The list leaves out the state without moments, which lies at +3.2. The atoms that count as magnetic here are 4/5 of the V."]}}